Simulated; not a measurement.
{"formula": "Zr4O5N2", "space_group": "I4cm", "property": "band gap under pressure", "method": {"name": "r²SCAN, from cells of slightly less and more volume with the shape and atoms relaxed, at 0 K", "program": "dft", "known_error": "In our tests of r²SCAN on nine mostly stiff crystals without moments, the gap's dE/d ln V was on average 1.0 eV from the measured one and its dE/dP 7 meV per GPa, though a soft crystal's error per GPa can be many times that."}, "notes": ["The remaining notes are on the crystal's structure and ground state.", "The gap in r²SCAN is typically 20 to 30% too narrow, by our tests."], "caution": "Some of these results are doubtful; see the notes after them.", "structure": {"cell": {"a": 10.21, "c": 10.089}, "sites": [["Zr", "4a", 0, 0, 0], ["Zr", "4b", 0.5, 0, 0.0346], ["Zr", "8c", 0.229, 0.729, 0.0233], ["Zr", "16d", 0.0297, 0.2443, 0.2508], ["O", "8c", 0.122, 0.622, 0.1802], ["O", "16d", 0.1036, 0.137, 0.6262], ["O", "16d", 0.1169, 0.1495, 0.8808], ["N", "8c", 0.1105, 0.6105, 0.8914], ["N", "8c", 0.1365, 0.6365, 0.6127]], "relaxed_in": "r²SCAN", "starting_structure": "a calculated one from the Materials Project"}, "values": {"gap_slope_with_pressure_meV_per_GPa": 3.3, "gap_slope_with_log_volume_eV": -0.76, "least_direct_gap_slope_with_log_volume_eV": -0.78, "hydrostatic_bulk_modulus_GPa": 228}, "ground_state": {"method": "r²SCAN", "program": "dft", "energy_above_hull_meV_per_atom": 1, "band_gap_eV": 2.76, "magnetic_order": "none"}, "notes_on_the_results": {"notes": ["With 2% less and more volume (steps of 0.02 in ln V), and the shape and atoms relaxed, the pressure changes by +4.77 and −4.36 GPa, which is a bulk modulus of 228 GPa. Each 1% of volume changes a by 0.33% and c by 0.34%.", "The r²SCAN gap changes by +14 meV when squeezed and by −17 meV when stretched, so dE/d ln V is −0.76 eV and dE/dP is 3.3 meV per GPa.", "The least direct gap changes by +14 meV when squeezed and by −17 meV when stretched, so its dE/d ln V is −0.78 eV and its dE/dP is 3.4 meV per GPa.", "A slope of under 1 eV in the volume is within the method's error, so even its sign is unsure.", "The remaining notes are on the crystal's structure and ground state.", "Learned potentials relaxed some other structures of this formula and put them higher, and DFT didn't calculate them, so one may still be lower."]}, "run_times": {"this_property": ["r²SCAN relaxation in a fixed cell, 5 runs (44 atoms, 72 k-points): from 28 s (3 steps) to 56 s (5 steps) on 16 vCPUs (AMD EPYC), summing to 3.6 min.", "r²SCAN single point with band energies, 3 runs (44 atoms, 3×3×3 k-mesh, bands at 9 k-points): 14 to 15 s each on 16 vCPUs (AMD EPYC), summing to 44 s.", "Together these used 70 vCPU-minutes."]}}